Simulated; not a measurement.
{"formula": "Sb4Se3S3", "space_group": "Pmc2_1", "property": "lattice thermal conductivity", "of": {"temperature_K": 600}, "method": {"name": "the phonons' Boltzmann equation with three-phonon, four-phonon and isotope scattering, and wave-like tunnelling between branches, on forces from r²SCAN+rVV10", "program": "The DFT code, phono3py 4.13 and FourPhonon 1.3, with our own scripts for the force constants", "known_error": "In our tests near 300 K, some in PBEsol, crystals that were too anharmonic for this method or had imaginary modes came out at 0.3 to 4 times the measured value."}, "notes": ["Se and S are ordered here on sites with like surroundings, over which a real sample may mix them at random. The conductivity is the ordered model's. Scattering by disorder is left out, so the disordered alloy's may be several times lower, above all where it mixes unlike masses.", "An element's sites are numbered in the order in which the structure lists them.", "Wavevectors q are in the reciprocal axes of the conventional cell.", "The values leave out spin–orbit coupling.", "The remaining notes are on the crystal's structure and ground state.", "Without spin–orbit coupling, a narrow gap in r²SCAN+rVV10 of a compound of Sb, Te, Hg or Tl can be too wide as well as too narrow."], "caution": "Some of these results are doubtful; see the notes after them.", "values": {"conductivity_W_per_m_K": null}, "structure": {"cell": {"a": 3.913, "b": 11.407, "c": 11.611}, "sites": [["Sb", "2a", 0, 0.0885, 0], ["Sb", "2a", 0, 0.2937, 0.3222], ["Sb", "2b", 0.5, 0.2098, 0.6225], ["Sb", "2b", 0.5, 0.4212, 0.9395], ["Se", "2a", 0, 0.049, 0.6869], ["Se", "2a", 0, 0.3815, 0.5285], ["Se", "2b", 0.5, 0.1233, 0.4152], ["S", "2a", 0, 0.3099, 0.8472], ["S", "2b", 0.5, 0.1968, 0.0932], ["S", "2b", 0.5, 0.4454, 0.2651]], "relaxed_in": "r²SCAN+rVV10", "starting_structure": "a calculated one from the Materials Project"}, "ground_state": {"method": "r²SCAN+rVV10", "program": "dft", "energy_above_hull_meV_per_atom": 7, "magnetic_order": "none"}, "notes_on_the_results": {"notes": ["The conductivity isn't settled, since at 600 K the calculated widths of its phonons are on average 15.3% of their frequencies, counting none as over 100%, and we trust this perturbation theory only up to 8%. Without four-phonon scattering, whose calculated rates are unsure once they are so high, the mean width would be 10.2%. The fitted force constants give no imaginary phonon.", "Much of the heat would pass by tunnelling between modes, which this method overestimates in a crystal of weakly bound layers, chains or molecules. The solution itself came to 0.62 W/(m K), as a mean over directions. That and the figures below may be far off, and count as no values. In our tests, crystals that were too anharmonic mostly came out at 0.4 to 0.9 times their measured conductivities, but CuI at 4 times. The force constants were fitted to the forces in 70 randomly displaced supercells, with Born charges found by perturbation theory with r²SCAN.", "By direction, the solution came to 1.02 W/(m K) along a, 0.52 along b and 0.31 along c. The lowest isn't settled, since much of it is tunnelling between modes, which this method overestimates across weakly bound layers or chains. The middle principal value, 0.52, may be too high, since 59% of it is tunnelling between modes, which this method overestimates across weakly bound chains or molecules.", "The heat capacity is 1.58 MJ/(m³ K). In displacements as large as classical thermal motion's, the cubic forces are 26% of the harmonic ones. The strongest bonds set that figure, which says little of a loosely held atom. Over all the modes, most of which carry little heat, the phonons' widths are on average 15.3% of their frequencies, and would be 10.2% without four-phonon scattering. Four-phonon collisions make 24% of the scattering of those that carry the heat.", "Half of the heat is carried by phonons below 26 cm⁻¹, and nine tenths below 101, in a spectrum that reaches 309. Half is carried by free paths of over 9.2 nm, in modes that hold 0.46% of the heat capacity. Half is carried by phonons that are faster than 1.6 km/s, and half by those that live longer than 5.8 ps. These medians follow whichever modes still carry the heat, so more scattering can raise them.", "By frequency, in steps of 20 cm⁻¹ from zero, the shares of the heat are 36, 33, 10, 6, 5, 4 and 1%, with 5% above 140. By branch, counted from the lowest at each wavevector, the first 6 carry 22, 20, 18, 7, 5 and 2%, and the other 54 together 27%.", "These are the 8 modes with the largest shares of the heat on this mesh of 325 wavevectors, each with its number of equivalent wavevectors, its frequency, speed and lifetime, and their joint share: branch 3 at q = (1/13, 0, 1/5), ×4, 28 cm⁻¹, 3.5 km/s, 7.3 ps, 4.7%; branch 3 at q = (1/13, 0, 0), ×2, 26 cm⁻¹, 3.9 km/s, 9.1 ps, 4.5%; branch 3 at q = (0, 0, 1/5), ×2, 14 cm⁻¹, 2.4 km/s, 24 ps, 3.7%; branch 2 at q = (0, 0, 1/5), ×2, 9 cm⁻¹, 1.6 km/s, 38 ps, 2.7%; branch 1 at q = (0, 1/5, 0), ×2, 11 cm⁻¹, 1.9 km/s, 28 ps, 2.7%; branch 2 at q = (1/13, 1/5, 1/5), ×8, 19 cm⁻¹, 1.7 km/s, 9.5 ps, 2.5%; branch 2 at q = (1/13, 0, 0), ×2, 16 cm⁻¹, 2.3 km/s, 13 ps, 2.3%; branch 1 at q = (1/13, 0, 0), ×2, 8 cm⁻¹, 1.6 km/s, 28 ps, 2.2%. The modes nearest Γ also stand for the longer waves that the mesh misses, so their shares, and those of the lowest frequencies, depend on the mesh. The four-phonon rates are sampled at random, so the lifetime and share of a mode that is scattered mostly that way can be far off.", "It would be 21% higher without four-phonon scattering, the same with one isotope of each element, and the same by relaxation times, which treat every collision as resisting the flow. Tunnelling between modes gives 50% of it, or 0.31 W/(m K), which is left out of the shares of the heat above. Our own correction for the longest sound waves, which phono3py's mesh samples poorly, gives 9% of the conductivity. In grains of 100 nm, whose walls scatter every phonon, it is 0.57 W/(m K), or 92% as much. Of the heat in those grains, tunnelling aside, half is carried below 29 cm⁻¹ and nine tenths below 105, and the lowest three branches carry 54%. Tunnelling isn't calculated again for the mean values without four-phonon scattering, with one isotope of each element and in grains, but is held at 0.31 W/(m K).", "By the fitted force constants, the lowest optical mode at Γ is 21 cm⁻¹, moving the atoms mostly along a, with 70% of its kinetic energy on Sb (29% on Sb2 and 19% on Sb3) and 23% on Se; and the lowest mode of the waves that double the cell, at q = (0, 0, 1/2), is 16 cm⁻¹, moving the atoms mostly along a, with 65% of its kinetic energy on Sb (23% on Sb2 and 16% on Sb3) and 25% on Se. Under 40 cm⁻¹ the fit can be off by tens of cm⁻¹, and can hide a weak instability.", "At 600 K its phonons are strongly damped. Heat then also shifts their frequencies, which is left out, and can change the value by a third or more.", "A separate calculation of its harmonic spectrum, by frozen waves, found no imaginary mode at its own wavevectors."]}, "run_times": {"this_property": ["Drawing of randomly displaced supercells: 6 s on 4 vCPUs (Intel Xeon).", "r²SCAN+rVV10 single point, 74 runs: from 18 s (80 atoms, 4 k-points) to 3.4 min (100 atoms, 2×2×2 k-mesh) on 16 vCPUs (AMD EPYC), summing to 41 min.", "r²SCAN DFPT permittivity and Born charges with their ground state (20 atoms, 40 k-points, 160-point k-mesh for the density and further k-points of its own for the field's response): 30 min on 4 vCPUs (Intel Xeon Platinum 8375C).", "phono3py and FourPhonon, phonon Boltzmann transport with three-phonon scattering and randomly sampled four-phonon processes, after a fit of force constants to given forces (20 atoms, 325 three-phonon q-points): 3.8 min on 16 vCPUs (Intel Xeon).", "Together these used 14 vCPU-hours."]}}